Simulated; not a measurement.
{"material": "amorphous SiO₂/largely crystalline HfO₂ with an oxide layer of 50% B and 50% Ce", "family": "dipole layers between amorphous silica and largely crystalline hafnia", "design": {"dopant": "B", "codopant": "Ce", "share": 50}, "added_cations_1e14_per_cm2": {"B": 3.63, "Ce": 3.63}, "method": "Learned potentials made this structure. NEP89 quenched the two films, and PET-MAD relaxed them, and then, with every mass set to 25 u, melted the middle of the stack at 5000 K, held it at 3200 K for 4.5 ps, cooled it to 1400 K in 9 ps and then to 100 K, and relaxed it. r²SCAN at 500 eV (PAW, Γ point, dipole correction) then relaxed it for up to 12 steps, towards 0.12 eV/Å. Atoms tagged 0 stayed where the potentials put them, and those tagged 2 moved as one body. The undoped stacks' and crystalline oxides' values were calculated beforehand in the DFT code, with the same PAW files. A threshold shift is the vacuum step of a blank, which is the same stack with a layer of HfO₂, less this stack's.", "check_against_measurements": "This method missed its check: for six elements, differences between mean shifts were 0.32 V off, where 0.25 was allowed and predicting no change gives 0.44. That supports a large change's direction, and not its size. The other quantities are unchecked. No measured shift was compared for B. No measured shift was compared for Ce.", "limits": "There is no silicon channel, gate metal or fixed charge, and the layer was put at the interface by hand. The potentials have no explicit long-range electrostatics. PET-MAD's energies favour large dipoles more than r²SCAN's do, so it probably exaggerates differences between layers. The slab's free faces can set its gap. The melt's height is fixed by an assumed volume for each oxide, which the added thickness mostly repeats.", "note": "This is one small glass. Its step scatters from glass to glass by 0.6 to 1.2 V, depending on the layer, so only the mean of many is a prediction. A state's shares are as the DFT code divides it among the atoms, and another division would give other shares.", "zero_of_the_shifts": "The blank only adds HfO₂ to HfO₂, which should shift nothing, yet its vacuum step lies 0.26 ± 0.05 V from that of the stack with no layer, for an unknown cause. So the zero of these shifts is unsure by about that much, and those from the blank were mostly more negative than the measured ones.", "threshold_shift_of_all_cells_V": {"mean": -0.518, "standard_error": 0.064, "cells": 124, "mean_from_the_stack_with_no_layer": -0.257}, "r2SCAN": {"vacuum_step_hafnia_less_silica_eV": -1.405, "slab_gap_eV": 1.154, "highest_filled_state_shares": {"O": 0.84, "Si": 0.0, "Hf": 0.02, "B": 0.01, "Ce": 0.13}, "lowest_empty_state_shares": {"O": 0.03, "Si": 0.0, "Hf": 0.0, "B": 0.0, "Ce": 0.97}, "threshold_shift_V": -0.179, "largest_force_left_eV_per_angstrom": 0.621, "dopants": {"B": {"effective_coordination_number": 2.96, "oxygen_bond_angstrom": 1.367, "share_of_its_oxygens_on_Si": 0.33, "share_of_its_oxygens_on_Hf": 0.42}, "Ce": {"effective_coordination_number": 5.61, "oxygen_bond_angstrom": 2.269, "share_of_its_oxygens_on_Si": 0.19, "share_of_its_oxygens_on_Hf": 0.71}}, "Si_O_Si_bridges": 44, "oxygens_on_one_Si": 8, "O_O_bonds": 0}, "structure_from_the_learned_potentials": {"cell_angstrom": [10.5, 10.5, 29.0], "elements": "O O Si O O O O Si O O O Si O O O Si O Si Si O O O O O O O Si O Si Si O O O Si O O Si O Si O Si O O O O Si O O Si O Si O O O O Si O O Si O O Si Si O O Si Si O Si Si O O O Hf O Hf O Hf Hf Hf Hf Hf O O O O O Hf O O O O O O O Hf O Hf O Hf O Hf O O Hf O Hf O Hf O O O Hf O O O O Hf O O O O O Hf O Hf Hf O O O Hf O Hf O O O O Hf O Hf O O O O O B O Ce Ce O B O O O B O O O O O O Ce O Ce O B", "tags": "0111011001111001111101001101100101010000011001100000110001111011000011011112221212222212111212112221222111221211112221221212112112111111222221211111111111111111111111", "positions_angstrom": [[8.967, 6.445, 8.242], [5.724, 6.811, 18.052], [1.051, 3.932, 13.974], [4.947, 6.697, 9.86], [9.405, 0.626, 8.128], [9.692, 6.422, 12.269], [9.304, 4.717, 10.366], [9.169, 3.607, 6.373], [5.308, 5.463, 5.414], [7.687, 0.032, 14.86], [10.225, 8.804, 11.685], [8.996, 7.806, 11.875], [3.893, 7.935, 11.832], [7.286, 8.563, 8.006], [1.901, 3.538, 7.655], [0.496, 10.186, 11.996], [8.344, 0.14, 10.428], [2.05, 4.373, 9.018], [9.651, 10.369, 9.523], [2.87, 9.436, 9.774], [4.008, 9.13, 7.495], [3.666, 4.637, 9.077], [6.119, 5.39, 7.847], [0.86, 5.498, 8.915], [2.668, 0.993, 15.219], [8.23, 8.316, 13.194], [3.455, 10.267, 8.49], [8.279, 1.876, 12.536], [3.309, 9.37, 11.343], [6.698, 5.622, 6.295], [3.082, 10.198, 5.333], [0.383, 0.377, 10.489], [2.336, 0.606, 7.666], [7.222, 9.461, 13.696], [7.866, 4.524, 5.948], [10.5, 0.427, 13.334], [9.377, 0.523, 6.501], [7.292, 7.122, 5.939], [1.704, 3.716, 6.052], [3.676, 7.601, 5.199], [1.979, 0.696, 6.072], [2.044, 9.706, 12.329], [7.751, 4.654, 12.513], [3.804, 6.419, 7.379], [4.608, 0.813, 9.013], [2.933, 3.74, 11.616], [6.329, 1.732, 10.74], [8.884, 2.026, 6.049], [8.414, 7.812, 8.916], [9.402, 3.874, 7.958], [4.685, 5.792, 8.57], [0.396, 0.261, 5.924], [1.774, 3.688, 10.459], [2.274, 3.358, 13.045], [2.661, 4.949, 5.489], [9.754, 5.168, 8.863], [0.123, 4.007, 5.691], [10.257, 4.035, 12.919], [7.466, 0.916, 11.529], [3.518, 5.27, 11.71], [8.072, 7.608, 10.516], [7.172, 8.71, 6.372], [9.247, 4.912, 11.978], [3.99, 2.63, 11.121], [8.358, 9.813, 6.003], [4.127, 9.036, 5.878], [3.829, 6.07, 5.796], [2.122, 2.226, 5.496], [4.551, 6.499, 11.436], [4.783, 1.338, 10.58], [5.762, 9.239, 5.706], [9.705, 8.822, 9.007], [9.116, 4.217, 18.165], [7.464, 2.862, 18.091], [6.057, 8.601, 14.474], [3.842, 9.306, 22.266], [0.34, 5.425, 23.746], [2.089, 1.47, 23.369], [5.957, 10.258, 16.263], [7.337, 4.062, 22.276], [5.602, 5.523, 19.602], [2.09, 6.722, 23.374], [9.08, 5.472, 21.794], [7.342, 7.87, 23.801], [9.078, 0.221, 21.783], [0.34, 7.868, 23.797], [3.793, 9.587, 20.094], [0.339, 4.059, 22.271], [7.347, 9.52, 20.178], [2.05, 9.621, 18.004], [7.371, 1.582, 19.814], [5.592, 8.192, 21.985], [3.983, 1.544, 19.54], [2.089, 5.471, 21.791], [5.571, 4.013, 18.07], [0.202, 8.563, 18.092], [7.337, 2.617, 23.799], [7.339, 9.308, 22.266], [9.086, 2.946, 21.982], [8.927, 5.506, 19.686], [9.089, 8.192, 21.982], [0.338, 9.307, 22.268], [7.334, 0.175, 23.74], [1.557, 7.094, 18.635], [7.401, 8.136, 18.556], [8.908, 9.583, 18.216], [9.085, 1.471, 23.368], [5.588, 2.945, 21.985], [2.127, 0.383, 19.609], [5.591, 5.474, 21.792], [1.94, 1.795, 18.089], [6.121, 1.249, 17.668], [0.316, 2.991, 18.523], [2.291, 7.355, 15.621], [3.841, 0.172, 23.739], [2.091, 2.942, 21.98], [0.34, 2.615, 23.792], [9.086, 0.462, 19.663], [5.587, 0.222, 21.781], [3.84, 7.866, 23.796], [7.314, 4.222, 20.034], [2.09, 8.192, 21.982], [7.279, 6.727, 20.018], [5.591, 6.721, 23.379], [3.887, 6.707, 19.82], [3.624, 3.026, 18.214], [5.587, 1.468, 23.369], [2.015, 4.288, 18.16], [7.17, 8.381, 16.462], [0.331, 0.174, 23.739], [5.682, 0.39, 19.632], [5.671, 4.209, 13.512], [2.188, 5.574, 19.709], [5.716, 9.399, 18.265], [0.234, 9.148, 16.182], [0.316, 4.518, 20.119], [7.336, 5.425, 23.756], [9.088, 6.722, 23.378], [3.836, 2.614, 23.798], [3.84, 4.059, 22.273], [2.087, 0.219, 21.786], [0.354, 9.574, 20.015], [3.839, 5.424, 23.748], [3.832, 4.224, 20.066], [0.32, 1.668, 20.023], [6.631, 7.673, 15.419], [3.929, 2.754, 16.222], [9.097, 1.884, 14.455], [5.618, 4.463, 15.621], [6.612, 6.356, 15.27], [3.873, 1.592, 15.448], [0.384, 2.912, 15.063], [5.938, 6.172, 12.188], [1.566, 5.283, 14.691], [6.447, 5.007, 12.741], [3.695, 5.496, 15.866], [6.74, 10.257, 12.402], [5.051, 1.061, 15.031], [4.342, 0.09, 11.518], [4.14, 9.324, 16.286], [7.431, 3.147, 16.043], [2.021, 9.508, 15.278], [9.276, 7.071, 18.463], [3.793, 8.111, 18.101], [9.26, 1.734, 17.96], [2.527, 6.024, 15.39]]}, "structure_after_r2SCAN": {"cell_angstrom": [10.5, 10.5, 29.0], "elements": "O O Si O O O O Si O O O Si O O O Si O Si Si O O O O O O O Si O Si Si O O O Si O O Si O Si O Si O O O O Si O O Si O Si O O O O Si O O Si O O Si Si O O Si Si O Si Si O O O Hf O Hf O Hf Hf Hf Hf Hf O O O O O Hf O O O O O O O Hf O Hf O Hf O Hf O O Hf O Hf O Hf O O O Hf O O O O Hf O O O O O Hf O Hf Hf O O O Hf O Hf O O O O Hf O Hf O O O O O B O Ce Ce O B O O O B O O O O O O Ce O Ce O B", "tags": "0111011001111001111101001101100101010000011001100000110001111011000011011112221212222212111212112221222111221211112221221212112112111111222221211111111111111111111111", "positions_angstrom": [[8.967, 6.445, 8.242], [5.658, 6.321, 17.39], [0.912, 3.767, 14.013], [4.878, 6.741, 9.83], [9.405, 0.626, 8.128], [9.729, 6.277, 12.268], [9.33, 4.641, 10.354], [9.169, 3.607, 6.373], [5.308, 5.463, 5.414], [7.463, -0.192, 14.601], [10.256, 8.691, 11.626], [9.056, 7.663, 11.83], [3.894, 7.929, 11.831], [7.286, 8.563, 8.006], [1.901, 3.538, 7.655], [0.48, 10.099, 11.938], [8.346, 0.174, 10.337], [2.044, 4.37, 9.014], [9.662, 10.357, 9.49], [2.872, 9.419, 9.759], [4.008, 9.13, 7.495], [3.662, 4.635, 9.082], [6.119, 5.39, 7.847], [0.86, 5.498, 8.915], [2.591, 0.972, 14.55], [8.266, 8.184, 13.125], [3.455, 10.267, 8.49], [8.205, 1.705, 12.553], [3.314, 9.355, 11.32], [6.698, 5.622, 6.295], [3.082, 10.198, 5.333], [0.386, 0.334, 10.472], [2.336, 0.606, 7.666], [7.126, 9.267, 13.39], [7.866, 4.524, 5.948], [10.495, 0.274, 13.312], [9.377, 0.523, 6.501], [7.292, 7.122, 5.939], [1.704, 3.716, 6.052], [3.676, 7.601, 5.199], [1.979, 0.696, 6.072], [2.019, 9.622, 12.278], [7.694, 4.554, 12.401], [3.804, 6.419, 7.379], [4.608, 0.813, 9.013], [2.858, 3.737, 11.615], [6.289, 1.749, 10.738], [8.884, 2.026, 6.049], [8.414, 7.812, 8.916], [9.402, 3.874, 7.958], [4.685, 5.792, 8.57], [0.396, 0.261, 5.924], [1.732, 3.661, 10.435], [2.164, 3.358, 13.032], [2.661, 4.949, 5.489], [9.754, 5.168, 8.863], [0.123, 4.007, 5.691], [10.106, 3.837, 12.989], [7.424, 0.864, 11.438], [3.41, 5.288, 11.694], [8.098, 7.533, 10.501], [7.172, 8.71, 6.372], [9.219, 4.776, 11.966], [3.938, 2.643, 11.123], [8.358, 9.813, 6.003], [4.127, 9.036, 5.878], [3.829, 6.07, 5.796], [2.122, 2.226, 5.496], [4.487, 6.479, 11.393], [4.742, 1.359, 10.575], [5.762, 9.239, 5.706], [9.706, 8.809, 8.999], [8.984, 3.735, 17.529], [7.316, 2.44, 17.593], [5.891, 8.353, 13.979], [3.722, 8.755, 21.63], [0.221, 4.874, 23.11], [1.969, 0.918, 22.734], [5.65, 9.953, 15.763], [7.218, 3.511, 21.64], [5.494, 5.095, 19.012], [1.971, 6.17, 22.738], [8.96, 4.921, 21.159], [7.222, 7.319, 23.165], [8.958, -0.33, 21.147], [0.22, 7.316, 23.161], [3.672, 9.055, 19.47], [0.22, 3.508, 21.636], [7.178, 9.004, 19.566], [1.908, 9.147, 17.437], [7.255, 1.036, 19.108], [5.473, 7.64, 21.35], [3.762, 1.048, 19.16], [1.969, 4.92, 21.155], [5.488, 3.636, 17.513], [0.111, 8.05, 17.418], [7.218, 2.066, 23.163], [7.22, 8.757, 21.631], [8.967, 2.394, 21.347], [8.865, 5.022, 19.04], [8.969, 7.64, 21.346], [0.219, 8.756, 21.632], [7.215, -0.376, 23.105], [1.323, 6.592, 18.242], [7.285, 7.672, 17.958], [8.803, 9.084, 17.638], [8.966, 0.92, 22.733], [5.468, 2.394, 21.349], [1.984, -0.096, 19.004], [5.472, 4.923, 21.157], [1.962, 1.255, 17.369], [5.539, 0.993, 17.217], [0.272, 2.531, 17.58], [1.712, 7.253, 15.736], [3.722, -0.379, 23.104], [1.972, 2.391, 21.344], [0.22, 2.064, 23.156], [8.998, -0.034, 19.016], [5.467, -0.329, 21.145], [3.721, 7.315, 23.161], [7.235, 3.713, 19.416], [1.97, 7.641, 21.346], [7.188, 6.224, 19.405], [5.472, 6.17, 22.743], [3.77, 6.186, 19.131], [3.647, 2.438, 17.695], [5.468, 0.917, 22.734], [2.007, 3.752, 17.53], [7.039, 8.066, 15.919], [0.212, -0.377, 23.103], [5.463, -0.135, 19.071], [5.557, 4.016, 13.243], [2.069, 5.022, 19.085], [5.563, 8.97, 17.651], [-0.041, 9.184, 15.693], [0.21, 3.972, 19.433], [7.217, 4.874, 23.121], [8.969, 6.171, 22.742], [3.717, 2.063, 23.163], [3.72, 3.507, 21.637], [1.967, -0.332, 21.151], [0.209, 9.047, 19.388], [3.72, 4.873, 23.112], [3.767, 3.686, 19.457], [0.187, 1.173, 19.138], [6.517, 7.405, 14.869], [3.884, 2.648, 15.602], [8.897, 1.613, 14.536], [5.398, 4.402, 15.305], [6.556, 6.093, 14.664], [3.81, 1.483, 14.819], [0.362, 2.772, 15.215], [5.894, 6.055, 12.044], [1.28, 5.197, 14.666], [6.383, 4.882, 12.576], [3.435, 5.664, 15.681], [6.715, 10.054, 12.087], [4.949, 0.832, 14.495], [4.288, 0.117, 11.521], [3.907, 9.04, 15.689], [7.271, 2.75, 15.546], [1.756, 9.585, 14.932], [9.128, 6.585, 17.788], [3.624, 7.601, 17.418], [9.052, 1.269, 17.106], [2.146, 6.015, 15.344]]}, "run_times": ["melt and quench of 2 cells with the learned potential PET-MAD, 64 runs (166 atoms): 3,548 to 6,232 s each on 4 vCPUs (AMD EPYC, Intel Xeon).", "r²SCAN relaxation, 127 runs (166 atoms): 503 to 9,206 s each on 16 vCPUs (AMD EPYC, Intel Xeon).", "HSE06 single point, 4 runs (166 atoms): 653 to 1,732 s each on 16 vCPUs (AMD EPYC, Intel Xeon)."]}